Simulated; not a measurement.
{"formula": "Nb6PdPt", "space_group": "I4/mmm", "property": "relaxed structure and formation energy", "method": {"name": "r²SCAN", "program": "dft", "known_error": "On alloys and other crystals with few anions or none in our tests, it missed measured formation enthalpies by 0.05 eV per atom and volumes by 1.5% on average. Its competing phases and elements may have used any of our builds. Put on one zero, their energies agreed within 0.13 meV per atom in nine of ten, but about one magnetic run in fifty ended in another state."}, "notes": ["A learned potential took the relaxation's first steps, and DFT finished it. No distortion of lower symmetry was looked for, except any that an order of spins or orbitals brings, so the crystal may be unstable against one.", "The values with spin–orbit coupling rest on a further run, with no atom moved. All the others leave it out.", "The hull is built from a list of measured and predicted phases of these elements, in the same method. Most of those were relaxed by a learned potential and then loosely by DFT, which in a few left the potential's cell as it was.", "In our tests the cohesive energies of 22 transition metals missed by 0.4 eV per atom on average, and a compound carries its elements' errors in proportion.", "The states at the Fermi level are averaged over about 0.1 eV.", "A label such as Nb1 counts that element's sites, in the structure's order.", "The formation energy is relative to bcc Nb, fcc Pd (ferromagnetic in r²SCAN, unlike the real metal; the moments lower that metal by about 10 meV per Pd atom) and fcc Pt."], "structure": {"cell": {"a": 4.693, "c": 12.561}, "sites": [["Nb", "4e", 0, 0, 0.25], ["Nb", "8g", 0, 0.5, 0.1269], ["Pd", "2a", 0, 0, 0], ["Pt", "2b", 0, 0, 0.5]], "relaxed_in": "r²SCAN", "before_relaxation": {"source": "a calculated one from the Alexandria database", "space_group": "I4/mmm", "cell": {"a": 4.726, "c": 12.612}, "sites": [["Nb", "4e", 0, 0, 0.2498], ["Nb", "8g", 0, 0.5, 0.1267], ["Pd", "2a", 0, 0, 0], ["Pt", "2b", 0, 0, 0.5]]}}, "values": {"formation_energy_eV_per_atom": -0.231, "energy_above_hull_meV_per_atom": 106, "cohesive_energy_eV_per_atom": 6.28, "band_gap_eV": 0.0, "states_at_fermi_level_per_eV_per_atom": 1.01, "unenhanced_sommerfeld_coefficient_mJ_per_K2_per_mol_of_atoms": 2.39, "density_g_per_cm3": 10.31, "volume_Å3_per_atom": 17.29, "magnetic_order": "none", "formation_energy_with_spin_orbit_eV_per_atom": -0.232, "band_gap_with_spin_orbit_eV": 0.0, "states_at_fermi_level_with_spin_orbit_per_eV_per_atom": 0.98, "dimensions_of_bonding": 3, "is_polar": false, "nearest_neighbours_Å": {"Nb–Nb": 2.81, "Nb–Pd": 2.84, "Nb–Pt": 2.84}, "neighbours": {"Nb1": "12 Nb (8 at 2.81 and 4 at 3.32 Å), 1 Pt at 3.14 Å and 1 Pd at 3.14 Å", "Nb2": "10 Nb at 2.81 to 3.32 Å, 2 Pd at 2.84 Å and 2 Pt at 2.84 Å", "Pd": "10 Nb (8 at 2.84 and 2 at 3.14 Å) and 4 Pt at 3.32 Å", "Pt": "10 Nb (8 at 2.84 and 2 at 3.14 Å) and 4 Pd at 3.32 Å"}, "lowest_mixture_of_other_formulas": [{"formula": "Nb13Pt3", "space_group": "Fm-3", "share_of_atoms": 0.667, "formation_energy_eV_per_atom": -0.37, "structure_is_from": "our own calculations"}, {"formula": "Nb2Pd", "space_group": "Fmmm", "share_of_atoms": 0.292, "formation_energy_eV_per_atom": -0.244, "structure_is_from": "the Materials Project"}, {"formula": "NbPd2", "space_group": "Immm", "share_of_atoms": 0.042, "formation_energy_eV_per_atom": -0.436, "structure_is_from": "the Materials Project"}], "energy_above_that_mixture_meV_per_atom": 106}, "notes_on_the_results": {"notes": ["Another structure of this formula, one from the Materials Project in space group Pm-3, lies 82 meV per atom below the crystal. That structure has a formation energy of −0.312 eV per atom and 17.3 Å³ per atom, and is listed with 8 atoms in its primitive cell. On its own mesh of k-points, that structure's gap is zero in r²SCAN.", "No lower state came from starting with parallel or opposed spins."]}, "run_times": {"relaxation_and_ground_state": ["The learned potential PET-MAD, first guess at the structure, which DFT may not use (8 atoms): 12 s on 4 vCPUs (Intel Xeon).", "r²SCAN single point, 20 runs: from 10 s (8 atoms, 256 k-points, light settings) to 49 s (16 atoms, 128 k-points, spin-polarised, light settings) on 4 vCPUs (Intel Xeon), summing to 7.8 min.", "r²SCAN relaxation (8 atoms, 256 k-points, 6 steps): 33 s on 4 vCPUs (Intel Xeon).", "r²SCAN single point with band energies (8 atoms, 400 k-points, bands at 153 k-points): 33 s on 4 vCPUs (Intel Xeon).", "r²SCAN single point with density of states (8 atoms, 147 k-points, 1,176-point k-mesh for the density of states): 24 s on 4 vCPUs (Intel Xeon).", "r²SCAN+SOC single point with density of states (8 atoms, 147 k-points, 1,176-point k-mesh for the density of states): 28 s on 16 vCPUs (Intel Xeon).", "Together these used 45 vCPU-minutes."]}}